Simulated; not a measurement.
{"formula": "ZrMn6Ge6", "space_group": "P6/mmm", "property": "dilute substitutional solute", "of": {"solute": "As"}, "method": {"name": "r²SCAN supercell, relaxed in a fixed cell and corrected for its strain", "program": "dft", "known_error": "In pure non-magnetic metals, plain r²SCAN missed 22 measured heats of solution by 0.13 eV on average and up to 0.5, 32 changes of volume by 0.6 Å³ and up to 3.8, with transition metals' the worst, and 18 bindings with a vacancy by 0.07 eV and up to 0.2, and all three heats at saturation were 0.3 to 0.7 eV too high; no compound was checked; no magnet was checked in this functional."}, "notes": ["One atom of As took the place of one of Ge or Zr or Mn in an antiferromagnetic supercell of 104 atoms that repeats every 10.2 Å, and the atoms were relaxed in the fixed cell. Each of five unlike sites was calculated.", "An element's sites are numbered in the order in which the structure lists them.", "The remaining notes are on the crystal's structure and ground state.", "r²SCAN can give a metal moments that are too large, or that the real one lacks, and can choose the wrong order."], "caution": "Some of these results are doubtful; see the notes after them.", "values": {"replaces": "Ge", "site": ["Ge", "2e", 0, 0, 0.3393], "heat_of_solution_from_its_element_eV": -0.2, "chemical_potential_of_the_replaced_atom_for_that_heat_from_its_element_eV": 0.0, "heat_of_solution_at_saturation_eV": 0.59, "change_of_volume_Å3_per_solute_atom": 1.4, "solute_moment_μB": 0.1}, "structure": {"cell": {"a": 5.104, "c": 8.147}, "sites": [["Zr", "1a", 0, 0, 0], ["Mn", "6i", 0.5, 0, 0.2499], ["Ge", "2c", "1/3", "2/3", 0], ["Ge", "2d", "1/3", "2/3", 0.5], ["Ge", "2e", 0, 0, 0.3393]], "relaxed_in": "r²SCAN", "starting_structure": "a measured one from the Crystallography Open Database"}, "ground_state": {"method": "r²SCAN", "program": "dft", "energy_above_hull_meV_per_atom": 4, "magnetic_order": "antiferromagnetic"}, "notes_on_the_results": {"notes": ["Its heat of solution on Ge3 is −0.20 eV, counted from black As (space group Cmce, not its usual form), so dissolving it gives off heat. That is for the growth of the host that favours the solute most, with a chemical potential, counted from the element at 0 K, of 0.00 eV for Ge, in equilibrium with elemental Ge. The heat would be −0.07 eV on Ge1, 0.00 eV on Ge2, 2.11 eV on Zr and 2.29 eV on Mn, in the growth that favours each. At saturation the heat on Ge3 is 0.59 eV, with chemical potentials, counted from the elements at 0 K, of −0.79 eV for As and 0.00 eV for Ge, in equilibrium with elemental Ge, solid ZrGe₂ from the Materials Project and solid ZrAs from the Materials Project. The higher the heat at saturation, the less dissolves.", "With the As on Ge3, relaxing moves the nearest atoms: 1 Ge by 0.05 Å outwards; 6 Mn by under 0.01 Å; 1 Zr by 0.01 Å outwards. The As ends 0.06 Å off the site, and as nearest neighbours has 6 Mn at 2.63 Å, 1 Zr at 2.72 Å and 1 Ge at 2.73 Å. By the cell's stress and the host's bulk modulus, each atom of As would swell the crystal by 1.4 Å³, or 10% of a mean atom's volume. The As has a moment of 0.15 μB. A real solute's may fluctuate or be screened, which this calculation can't show, and its size and heat depend on it. The cell has a net moment of 0.37 μB, against the solute's.", "On Ge1 the As would change the volume by +0.7 Å³, has next to no moment, and has 6 Mn at 2.50 Å, 3 Zr at 2.93 Å and 3 Ge at 2.99 Å. On Ge2 it would change the volume by +1.4 Å³, has a moment of 0.12 μB, and has 6 Mn at 2.50 Å and 3 Ge at 3.01 Å. On Zr it would change the volume by +5.8 Å³, ends 0.64 Å off the site, has next to no moment, and has 6 Ge at 2.60 to 3.09 Å and 6 Mn at 2.77 to 3.10 Å. On Mn it would change the volume by +11.9 Å³, has next to no moment, and has 4 Mn at 2.49 Å and 6 Ge at 2.67 to 2.85 Å.", "No site between the atoms was calculated. Each cell was relaxed again after the As had been pushed 0.3 Å off its place, so that no symmetry could hold it. That lowered the cell's energy by 0.23 eV for the lone As on Zr, and the results above are for that form. A lower form may still have been missed. Zero-point motion and the entropy of vibrations are left out."]}, "run_times": {"this_property": ["Choice of a supercell: 2 s on 16 vCPUs (AMD EPYC).", "r²SCAN single point, 8 runs (spin-polarised): from 44 s (26 atoms, 576 k-points) to 12 min (104 atoms, 144 k-points) on 16 vCPUs, summing to 43 min.", "r²SCAN single point (104 atoms, 144 k-points, spin-polarised): 16 min on 32 vCPUs (Intel Xeon).", "r²SCAN relaxation in a fixed cell, 16 runs (104 atoms, 18 k-points, spin-polarised): from 2.0 min (3 steps) to 13 min (8 steps) on 16 vCPUs (AMD EPYC), summing to 83 min.", "Together these used 42 vCPU-hours.", "Its runs, timed or not, include those on the perfect crystal, but not any shared ones behind its elements' energies and its competing phases."]}}